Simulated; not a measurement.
{"formula": "La4Ni2Au5", "space_group": "P2/m", "property": "electric field gradients and quadrupole couplings", "method": {"name": "r²SCAN", "program": "our DFT code", "known_error": "These runs use's own PAW data, which differ from the ground state's."}, "notes": ["The gradients are for atoms at rest. Vzz is the tensor's principal value of largest size. A coupling is the size of eQVzz/h, for the isotope's tabulated quadrupole moment Q (Stone, IAEA, INDC(NDS)-0833, 2021). A site's number counts its element's sites in the structure's order.", "Spin–orbit coupling is left out, which can move the gradients at and beside Au. In our tests it moved some heavy elements' by next to nothing, and Bi's in Bi₂Se₃ by over half."], "caution": "Some of these results are doubtful; see the notes after them.", "structure": {"cell": {"a": 7.307, "b": 3.98, "c": 8.939, "beta": 90.41}, "sites": [["La", "2m", 0.2565, 0, 0.61], ["La", "2m", 0.2871, 0, 0.1461], ["Ni", "2n", 0.4494, 0.5, 0.3746], ["Au", "1b", 0, 0.5, 0], ["Au", "2n", 0.0884, 0.5, 0.3575], ["Au", "2n", 0.3607, 0.5, 0.8732]], "relaxed_in": "r²SCAN", "starting_structure": "a calculated one from the Alexandria database"}, "values": {"sites": {"La1": {"Vzz_1e21_V_per_m2": 3.89, "asymmetry": 0.86, "isotope": "139La", "quadrupole_coupling_size_MHz": 19.4, "highest_NQR_line_MHz": 3.83}, "La2": {"Vzz_1e21_V_per_m2": -4.92, "asymmetry": 0.59, "isotope": "139La", "quadrupole_coupling_size_MHz": 24.5, "highest_NQR_line_MHz": 5.06}, "Ni": {"Vzz_1e21_V_per_m2": 6.22, "asymmetry": 0.57, "isotope": "61Ni", "quadrupole_coupling_size_MHz": 24.4, "highest_NQR_line_MHz": 12.8}, "Au1": {"Vzz_1e21_V_per_m2": -31.9, "asymmetry": 0.6, "Vzz_axis": "at 15° to its shortest bond (to Au)", "isotope": "197Au", "quadrupole_coupling_size_MHz": 422, "highest_NQR_line_MHz": 223}, "Au2": {"Vzz_1e21_V_per_m2": 20.1, "asymmetry": 0.84, "Vzz_axis": "along b", "isotope": "197Au", "quadrupole_coupling_size_MHz": 266, "highest_NQR_line_MHz": 148}, "Au3": {"Vzz_1e21_V_per_m2": -29.7, "asymmetry": 0.66, "Vzz_axis": "at 16° to its shortest bond (to Ni)", "isotope": "197Au", "quadrupole_coupling_size_MHz": 393, "highest_NQR_line_MHz": 210}}}, "ground_state": {"method": "r²SCAN", "program": "our DFT code", "energy_above_hull_meV_per_atom": 53, "magnetic_order": "none"}, "notes_on_the_results": {"notes": ["By Löwdin's projections in our DFT code, Au1's d orbitals hold 9.67 electrons, and dxy + dx²−y² − (dxz + dyz)/2 − dz² is −0.01, with z along the axis of Vzz; Au2's d orbitals hold 9.62 electrons, and dxy + dx²−y² − (dxz + dyz)/2 − dz² is +0.01, with z along the axis of Vzz; Au3's d orbitals hold 9.62 electrons, and dxy + dx²−y² − (dxz + dyz)/2 − dz² is +0.02, with z along the axis of Vzz. These counts move charge from anions to cations, so they compare only between sites with like neighbours, and to about 0.03 electron. A positive imbalance makes Vzz more positive, but uneven p orbitals, which aren't counted, often outweigh it.", "The gradient at Au1, Au2 and Au3 is less sure than the known error says. Those of linear gold(I) were 11 to 38% too small, and those of square-planar gold(III) up to 1.9 mm/s off, most of all where the measured one is near zero.", "The gradient at Ni is less sure than the known error says. In our repeats of gradients over 0.3 × 10²¹ V/m² that passed our other checks, our DFT code's and VASP's sizes differed by over a quarter at 17 of 48 sites of Ni, against 4% of the sites of most other elements.", "At La1, La2 and Ni, a coarser mesh of k-points may change the gradient by up to a quarter, or by 0.04 × 10²¹ V/m² where it is small.", "Where the asymmetry is near 1, Vzz's sign and axis say little."]}, "run_times": {"this_property": ["Our DFT code, r²SCAN single point with electric field gradients (11 atoms, 720 k-points): 32 s on 16 vCPUs (Intel Xeon).", "Our DFT code, r²SCAN single point with electric field gradients on a coarser k-mesh as a check (11 atoms, 336 k-points): 65 s on 4 vCPUs (Intel Xeon).", "Our DFT code, r²SCAN single point (11 atoms, 336 k-points): 30 s on 16 vCPUs (AMD EPYC).", "Together these used 21 vCPU-minutes."]}}